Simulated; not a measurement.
{"formula": "MnAuSb", "space_group": "F-43m", "property": "surface energy and work function", "of": {"face": "(1 0 0)", "termination": "half a plane of Au, with MnSb at 1.62 Å beneath it as cut"}, "method": {"name": "r²SCAN on a slab", "program": "dft", "known_error": "In our r²SCAN tests on four faces of Fe and Ni, work functions were 0.25 to 1.0 eV too low, and Fe's mean surface energy matched measurement; other magnets' are untested."}, "notes": ["The slab was started in the crystal's magnetic order, and no other was tried at the face.", "The surface stress is rough: in our test on one face of a metal, it went from 0.8 to 1.9 N/m with the mesh and the thickness.", "The moments are sizes, for each element's outermost atoms, however deep those lie. Each is within a sphere whose radius is about 0.4 of its atom's shortest bond, so a change in that bond at the face changes the value by that alone.", "The cut leaves half of one plane on each side, and a face that ends in a whole plane can have very different values.", "The cut breaks 9.8 Au–Sb (2.78 Å), 9.8 Mn–Au (2.78 Å) and 9.8 Mn–Sb (3.24 Å) bonds per nm², for the two new faces together.", "The slab is bare and stoichiometric. A learned potential (PET-OMat) chose its cut and starting positions, from which r²SCAN relaxed it. A reconstruction may have been missed, and no other thickness was tried.", "The values leave out spin–orbit coupling.", "The remaining notes are on the crystal's structure and ground state.", "r²SCAN can give a metal moments that are too large, or that the real one lacks, and can choose the wrong order.", "r²SCAN's large moments on Mn made several metals' volumes over 5% too large in our tests."], "caution": "The crystal's structure or ground state is in some doubt; see the notes after the results.", "values": {"surface_energy_J_per_m2": 0.66, "work_function_eV": 4.34, "tensile_surface_stress_averaged_over_directions_N_per_m": -0.1, "outer_atoms_move_out_from_slab_middle_A": {"Au": -0.92}, "moment_within_spheres_of_topmost_atoms_μB": {"Mn": 4.25}, "their_moment_within_spheres_in_the_crystal_μB": {"Mn": 4.35}}, "structure": {"cell": {"a": 6.415}, "sites": [["Mn", "4a", 0, 0, 0], ["Au", "4c", 0.25, 0.25, 0.25], ["Sb", "4b", 0.5, 0.5, 0.5]], "relaxed_in": "r²SCAN", "starting_structure": "a measured one from the Crystallography Open Database", "slab": {"atoms": 24, "thickness_A": 12.9, "surface_cell": {"a": 6.39, "b": 6.39, "gamma": 90.0}}}, "ground_state": {"method": "r²SCAN", "program": "dft", "energy_above_hull_meV_per_atom": 35, "magnetic_order": "antiferromagnetic"}, "notes_on_the_results": {"notes": ["The remaining notes are on the crystal's structure and ground state.", "In its magnetic order, a distortion strains the crystal by up to 0.9%, which is averaged out in the structure that is given."]}, "run_times": {"this_property": ["The learned potential PET-OMat, first guess at the structure, which DFT may not use (12 atoms): 10 s on 4 vCPUs (AMD EPYC).", "The learned potential PET-OMat, screening and relaxations of candidate slabs, 4 runs (at most 96 atoms): from 47 s (1 face) to 3.2 min (8 faces) on 16 vCPUs (AMD EPYC), summing to 6.8 min.", "r²SCAN relaxation in a fixed cell, 3 runs (spin-polarised, cell with vacuum): from 1.9 min (24 atoms, 36 k-points, 7 steps) to 3.3 min (36 atoms, 20 k-points, 7 steps) on 16 vCPUs (AMD EPYC), summing to 7.8 min.", "r²SCAN single point, 6 runs (spin-polarised): from 73 s (12 atoms, 735 k-points) to 1.8 min (36 atoms, 49 k-points, cell with vacuum) on 16 vCPUs (AMD EPYC), summing to 8.6 min.", "r²SCAN single point with band energies (36 atoms, 49 k-points, bands at 20 k-points, spin-polarised, cell with vacuum): 3.9 min on 16 vCPUs (AMD EPYC).", "Together these used 7.2 vCPU-hours.", "These runs were for 3 cuts of its faces together."]}}